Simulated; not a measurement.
{"formula": "C14H13AuCl2N4O2", "space_group": "P-1", "property": "electric field gradients and quadrupole couplings", "method": {"name": "r²SCAN+rVV10", "program": "dft", "known_error": "These runs use's own PAW data, which differ from the ground state's."}, "notes": ["The gradients are for atoms at rest. Vzz is the tensor's principal value of largest size. A coupling is the size of eQVzz/h, for the isotope's tabulated quadrupole moment Q (Stone, IAEA, INDC(NDS)-0833, 2021). A site's number counts its element's sites in the structure's order.", "Spin–orbit coupling is left out, which can move the gradients at and beside Au. In our tests it moved some heavy elements' by next to nothing, and Bi's in Bi₂Se₃ by over half.", "Our tests had no ²H, and no ¹⁴N in a molecule. Where water or a CH₃, NH₃ or NH₄ group turns, a measured coupling is an average, and can be far smaller."], "caution": "Some of these results are doubtful; see the notes after them.", "structure": {"cell": {"a": 7.151, "b": 10.039, "c": 10.644, "alpha": 87.58, "beta": 82.46, "gamma": 76.61}, "sites": [["Au", "2i", 0.2169, 0.0322, 0.0539], ["C", "2i", 0.018, 0.4035, 0.243], ["C", "2i", 0.0223, 0.1536, 0.2877], ["C", "2i", 0.0727, 0.2683, 0.2063], ["C", "2i", 0.0875, 0.9043, 0.3063], ["C", "2i", 0.091, 0.5005, 0.1667], ["C", "2i", 0.2173, 0.4593, 0.0579], ["C", "2i", 0.2323, 0.3313, 0.5351], ["C", "2i", 0.2608, 0.3231, 0.0227], ["C", "2i", 0.2893, 0.8305, 0.3362], ["C", "2i", 0.3338, 0.2054, 0.4856], ["C", "2i", 0.3894, 0.4478, 0.383], ["C", "2i", 0.412, 0.5824, 0.3235], ["C", "2i", 0.4708, 0.2036, 0.3802], ["C", "2i", 0.5007, 0.6728, 0.6726], ["O", "2i", 0.0706, 0.8257, 0.6063], ["O", "2i", 0.4733, 0.4134, 0.773], ["N", "2i", 0.0974, 0.0294, 0.2357], ["N", "2i", 0.1867, 0.2322, 0.0963], ["N", "2i", 0.2585, 0.4505, 0.4857], ["N", "2i", 0.2946, 0.6929, 0.382], ["H", "2i", 0.01, 0.0689, 0.6062], ["H", "2i", 0.0768, 0.571, 0.6688], ["H", "2i", 0.0287, 0.8386, 0.2505], ["H", "2i", 0.0519, 0.6077, 0.1921], ["H", "2i", 0.1247, 0.3359, 0.6178], ["H", "2i", 0.2149, 0.6784, 0.4654], ["H", "2i", 0.2814, 0.5303, -0.003], ["H", "2i", 0.334, 0.8894, 0.4064], ["H", "2i", 0.3521, 0.288, 0.9358], ["H", "2i", 0.3053, 0.1116, 0.5296], ["H", "2i", 0.3929, 0.8233, 0.2509], ["H", "2i", 0.3974, 0.6681, 0.7557], ["H", "2i", 0.4456, 0.8918, 0.6614], ["Cl", "2i", 0.2366, 0.8059, 0.0164], ["Cl", "2i", 0.3344, 0.059, 0.8445]], "relaxed_in": "r²SCAN+rVV10", "starting_structure": "a measured one from the Crystallography Open Database"}, "values": {"sites": {"Au": {"Vzz_1e21_V_per_m2": -11.1, "asymmetry": 0.89, "Vzz_axis": "at 14° to its shortest bond (to N)", "isotope": "197Au", "quadrupole_coupling_size_MHz": 147, "highest_NQR_line_MHz": 82.6}, "C1": {"Vzz_1e21_V_per_m2": 3.67, "asymmetry": 0.25}, "C2": {"Vzz_1e21_V_per_m2": 3.0, "asymmetry": 0.37}, "C3": {"Vzz_1e21_V_per_m2": -2.76, "asymmetry": 0.76}, "C4": {"Vzz_1e21_V_per_m2": 3.03, "asymmetry": 0.46}, "C5": {"Vzz_1e21_V_per_m2": 4.24, "asymmetry": 0.04}, "C6": {"Vzz_1e21_V_per_m2": 3.49, "asymmetry": 0.15}, "C7": {"Vzz_1e21_V_per_m2": 3.2, "asymmetry": 0.48}, "C8": {"Vzz_1e21_V_per_m2": -3.82, "asymmetry": 0.89}, "C9": {"Vzz_1e21_V_per_m2": 2.83, "asymmetry": 0.61}, "C10": {"Vzz_1e21_V_per_m2": 3.23, "asymmetry": 0.19}, "C11": {"Vzz_1e21_V_per_m2": 2.68, "asymmetry": 0.52}, "C12": {"Vzz_1e21_V_per_m2": 3.63, "asymmetry": 0.37}, "C13": {"Vzz_1e21_V_per_m2": 4.07, "asymmetry": 0.01}, "C14": {"Vzz_1e21_V_per_m2": 3.55, "asymmetry": 0.05}, "O1": {"Vzz_1e21_V_per_m2": -12.5, "asymmetry": 0.43, "isotope": "17O", "quadrupole_coupling_size_MHz": 7.72, "highest_NQR_line_MHz": 2.24}, "O2": {"Vzz_1e21_V_per_m2": -14.3, "asymmetry": 0.26, "isotope": "17O", "quadrupole_coupling_size_MHz": 8.87, "highest_NQR_line_MHz": 2.63}, "N1": {"Vzz_1e21_V_per_m2": -7.19, "asymmetry": 0.1, "isotope": "14N", "quadrupole_coupling_size_MHz": 3.55, "highest_NQR_line_MHz": 2.75}, "N2": {"Vzz_1e21_V_per_m2": -1.27, "asymmetry": 0.72, "isotope": "14N", "quadrupole_coupling_size_MHz": 0.627, "highest_NQR_line_MHz": 0.583}, "N3": {"Vzz_1e21_V_per_m2": -9.58, "asymmetry": 0.33, "isotope": "14N", "quadrupole_coupling_size_MHz": 4.74, "highest_NQR_line_MHz": 3.94}, "N4": {"Vzz_1e21_V_per_m2": -6.84, "asymmetry": 0.38, "isotope": "14N", "quadrupole_coupling_size_MHz": 3.38, "highest_NQR_line_MHz": 2.86}, "H1": {"Vzz_1e21_V_per_m2": 2.58, "asymmetry": 0.04, "isotope": "2H", "quadrupole_coupling_size_MHz": 0.178, "highest_NQR_line_MHz": 0.135}, "H2": {"Vzz_1e21_V_per_m2": 2.55, "asymmetry": 0.06, "isotope": "2H", "quadrupole_coupling_size_MHz": 0.176, "highest_NQR_line_MHz": 0.135}, "H3": {"Vzz_1e21_V_per_m2": 2.61, "asymmetry": 0.07, "isotope": "2H", "quadrupole_coupling_size_MHz": 0.18, "highest_NQR_line_MHz": 0.138}, "H4": {"Vzz_1e21_V_per_m2": 2.73, "asymmetry": 0.04, "isotope": "2H", "quadrupole_coupling_size_MHz": 0.188, "highest_NQR_line_MHz": 0.143}, "H5": {"Vzz_1e21_V_per_m2": 2.75, "asymmetry": 0.09, "isotope": "2H", "quadrupole_coupling_size_MHz": 0.19, "highest_NQR_line_MHz": 0.146}, "H6": {"Vzz_1e21_V_per_m2": 3.26, "asymmetry": 0.16, "isotope": "2H", "quadrupole_coupling_size_MHz": 0.225, "highest_NQR_line_MHz": 0.178}, "H7": {"Vzz_1e21_V_per_m2": 2.73, "asymmetry": 0.05, "isotope": "2H", "quadrupole_coupling_size_MHz": 0.189, "highest_NQR_line_MHz": 0.144}, "H8": {"Vzz_1e21_V_per_m2": 2.62, "asymmetry": 0.07, "isotope": "2H", "quadrupole_coupling_size_MHz": 0.181, "highest_NQR_line_MHz": 0.139}, "H9": {"Vzz_1e21_V_per_m2": 2.56, "asymmetry": 0.06, "isotope": "2H", "quadrupole_coupling_size_MHz": 0.177, "highest_NQR_line_MHz": 0.135}, "H10": {"Vzz_1e21_V_per_m2": 2.77, "asymmetry": 0.06, "isotope": "2H", "quadrupole_coupling_size_MHz": 0.192, "highest_NQR_line_MHz": 0.147}, "H11": {"Vzz_1e21_V_per_m2": 2.57, "asymmetry": 0.06, "isotope": "2H", "quadrupole_coupling_size_MHz": 0.177, "highest_NQR_line_MHz": 0.135}, "H12": {"Vzz_1e21_V_per_m2": 2.76, "asymmetry": 0.03, "isotope": "2H", "quadrupole_coupling_size_MHz": 0.191, "highest_NQR_line_MHz": 0.145}, "H13": {"Vzz_1e21_V_per_m2": 2.72, "asymmetry": 0.05, "isotope": "2H", "quadrupole_coupling_size_MHz": 0.188, "highest_NQR_line_MHz": 0.143}, "Cl1": {"Vzz_1e21_V_per_m2": 27.7, "asymmetry": 0.12, "isotope": "35Cl", "quadrupole_coupling_size_MHz": 54.7, "highest_NQR_line_MHz": 27.4}, "Cl2": {"Vzz_1e21_V_per_m2": 25.1, "asymmetry": 0.14, "isotope": "35Cl", "quadrupole_coupling_size_MHz": 49.5, "highest_NQR_line_MHz": 24.8}}}, "ground_state": {"method": "r²SCAN+rVV10", "program": "dft", "energy_above_hull_meV_per_atom": 269, "magnetic_order": "none"}, "notes_on_the_results": {"notes": ["By Löwdin's projections in the DFT code, Au's d orbitals hold 9.15 electrons, and dxy + dx²−y² − (dxz + dyz)/2 − dz² is +0.33, with z along the axis of Vzz. These counts move charge from anions to cations, so they compare only between sites with like neighbours, and to about 0.03 electron. A positive imbalance makes Vzz more positive, but uneven p orbitals, which aren't counted, often outweigh it.", "The gradient at Au is less sure than the known error says. Those of linear gold(I) were 11 to 38% too small, and those of square-planar gold(III) up to 1.9 mm/s off, most of all where the measured one is near zero.", "Where the asymmetry is near 1, Vzz's sign and axis say little.", "The remaining notes are on the crystal's structure and ground state.", "Its volume ends 6% smaller than in the measured structure from which it began. The calculation leaves out thermal and zero-point expansion.", "In our tests on crystals of molecules, so narrow a gap in r²SCAN+rVV10 was typically 25 to 40% narrower than HSE06's."]}, "run_times": {"this_property": ["r²SCAN+rVV10 single point with electric field gradients (72 atoms, 60 k-points): 4.9 min on 4 vCPUs (Intel Xeon).", "r²SCAN+rVV10 single point (72 atoms, 60 k-points): 57 s on 16 vCPUs (Intel Xeon).", "Together these used 35 vCPU-minutes."]}}